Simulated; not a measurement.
{"material": "amorphous Ti₆₆Hf₁₉Y₁₅ oxide", "family": "amorphous high-κ oxides", "design": {"base": "Ti", "second": "Hf", "second_percent": 19, "third": "Y", "third_percent": 15, "fourth": null, "fourth_percent": 0, "nitrogen": 0}, "nominal_atomic_percent": {"Hf": 6.5, "O": 65.81, "Ti": 22.56, "Y": 5.13}, "method": "One cell of this glass, which learned potentials quenched from the melt and DFT then relaxed. One cell's values scatter about the glass's. Springs kept the hot anions from pairing. So fast a quench leaves more disorder than a real glass has, and the composition may really crystallise or unmix. VASP then calculated the cells in r²SCAN+rVV10 at one k-point, without spin. A cell counts as relaxed if no force is over 0.15 eV/Å. A learned potential proposes how the ions follow a strain or a field, and directions in which it slides are pinned. That can leave one cell's modulus a fifth too high. The moduli are Voigt's averages, an upper bound. Neighbours are counted within 1.32 times the cation's usual distance to its three nearest anions, and their means are over the cations. The mean bond length averages each kind of bond's median. The formation energy is from the elements' crystals and molecules, whose runs had their own cutoff and k-meshes, with no correction. The electrons' responses are plain r²SCAN's. The spectrum is of independent electrons on a finer mesh, with the empty bands raised by HSE06's shift. Tauc's line is fitted where α is 30,000 to 200,000 per cm, and no gap is given where it ends well below the cells' lowest transitions. The index is at 633 nm, from ε∞ in a finite field, with that spectrum's dispersion.", "check_against_measurements": {"summary": "Against measurements on dense films and bulk glasses of oxides and oxynitrides, this method's mean error, and its root-mean-square error in a change, were: density 1% low and 5% (45 cases); Young's modulus 18% low and 21% (29 cases); index 1% high and 3% (34 cases); dielectric constant κ 3% low and 37% (76 cases); Tauc gap 13% low and 23% (31 cases, and 1 with no value). Over amorphous materials of all sorts, they were 1% high and 2% for 50 bond lengths, and 1% high and 13% for 53 coordination numbers. No formation energy or thermal conductivity was compared.", "properties": {"density": {"bar": "met", "least_change_taken_as_resolved": "12%"}, "Young's modulus": {"bar": "missed, with an error in a change of 21% (23% among films), against a bar of 11% and 64% for predicting no change", "least_change_taken_as_resolved": "26%"}, "refractive index": {"bar": "missed, with an error in a change of 4.1% among films, against a bar of 3.5% and 19% for predicting no change", "least_change_taken_as_resolved": "7%"}, "dielectric constant κ": {"bar": "missed, with an error in a change of 37% (45% among films), against a bar of 15% and 90% for predicting no change", "least_change_taken_as_resolved": "57%"}, "Tauc gap": {"bar": "missed, with an error in a change of 23%, against a bar of 9% and 39% for predicting no change", "least_change_taken_as_resolved": "26%"}, "mean bond length": {"bar": "missed, with an error in a change of 2.7% among films, against a bar of 2% and 22% for predicting no change", "least_change_taken_as_resolved": "4%"}, "mean coordination number": {"bar": "missed, with an error in a change of 13% (15% among films), against a bar of 10% and 69% for predicting no change", "least_change_taken_as_resolved": "17%"}}}, "atoms_in_the_cell": {"Hf": 6, "O": 65, "Ti": 22, "Y": 6}, "density_g_per_cm3": 5.076, "youngs_modulus_gpa": 124.929, "mean_coordination": 5.824, "mean_bond_length_angstrom": 2.043, "formation_energy_ev_per_atom": -3.483, "bulk_modulus_gpa": 100.449, "shear_modulus_gpa": 48.32, "failures": [], "structure_from_the_learned_potential": {"cubic_cell_side_angstrom": 10.656, "positions_angstrom": {"Hf": [[0.41, 0.864, 4.046], [9.714, 4.437, 3.454], [7.877, 6.909, 4.865], [0.607, 7.765, 3.742], [8.656, 8.665, 0.751], [5.748, 1.357, 0.129]], "O": [[8.1, 4.307, 7.436], [5.611, 0.797, 2.106], [5.473, 5.126, 7.986], [10.291, 3.914, 9.571], [3.335, 4.488, 9.516], [4.537, 8.997, 1.121], [5.981, 0.222, 6.962], [4.42, 6.96, 10.335], [0.592, 5.754, 3.291], [7.63, 8.61, 9.555], [5.531, 8.297, 8.251], [10.392, 1.307, 8.546], [1.664, 8.347, 10.646], [3.875, 9.196, 6.351], [3.446, 0.768, 8.341], [9.212, 4.112, 1.469], [6.344, 5.002, 1.544], [4.699, 9.842, 3.826], [4.144, 6.945, 5.152], [5.515, 10.315, 9.776], [6.726, 7.896, 1.047], [10.219, 7.937, 8.266], [3.934, 6.262, 2.441], [0.976, 9.652, 4.512], [4.684, 4.035, 3.502], [8.008, 3.051, 3.8], [5.517, 2.679, 9.192], [0.148, 3.768, 6.981], [10.225, 8.559, 2.123], [8.349, 6.162, 2.885], [9.925, 10.153, 0.214], [2.035, 5.666, 0.82], [3.307, 3.033, 6.915], [1.374, 0.291, 2.278], [7.657, 9.927, 2.122], [9.222, 6.778, 0.238], [6.443, 5.359, 4.86], [7.547, 5.168, 9.9], [8.132, 2.515, 9.224], [6.119, 7.675, 3.52], [9.602, 1.282, 2.489], [2.088, 8.236, 2.378], [2.452, 4.412, 4.943], [8.421, 2.127, 6.424], [1.391, 1.375, 5.785], [2.952, 2.13, 2.948], [9.406, 0.209, 5.026], [1.661, 0.376, 10.548], [1.86, 2.643, 9.125], [8.46, 9.904, 7.225], [1.256, 7.472, 5.801], [5.902, 2.922, 5.678], [3.092, 5.747, 7.149], [8.071, 6.939, 7.09], [2.991, 7.76, 8.335], [1.339, 9.714, 8.016], [8.948, 5.115, 5.164], [7.554, 1.863, 0.989], [6.755, 8.56, 5.766], [3.869, 1.98, 0.317], [0.385, 3.043, 4.132], [9.511, 7.983, 4.775], [6.901, 0.696, 4.346], [1.271, 3.12, 1.038], [1.034, 6.002, 9.11]], "Ti": [[7.819, 0.47, 5.937], [2.365, 1.66, 1.288], [7.827, 1.135, 2.698], [1.238, 7.913, 8.953], [2.888, 7.46, 6.448], [4.045, 5.975, 8.73], [0.819, 9.594, 1.15], [5.098, 8.529, 5.005], [7.53, 3.694, 5.446], [1.517, 0.693, 8.787], [6.908, 3.963, 8.78], [3.02, 7.209, 1.162], [5.576, 5.563, 3.014], [8.115, 5.525, 1.131], [4.719, 10.105, 7.833], [7.388, 8.465, 7.706], [5.819, 9.293, 2.366], [1.411, 4.425, 10.047], [1.469, 3.194, 5.881], [5.677, 8.401, 10.253], [9.494, 2.765, 7.892], [3.641, 2.71, 8.634]], "Y": [[9.42, 5.93, 8.696], [4.476, 4.663, 5.816], [4.842, 1.619, 4.024], [2.456, 4.431, 2.797], [10.466, 9.304, 6.406], [9.639, 2.117, 0.26]]}}, "structure_relaxed_by_dft": {"cubic_cell_side_angstrom": 10.655, "positions_angstrom": {"Hf": [[0.43, 0.869, 4.038], [9.711, 4.438, 3.46], [7.856, 6.921, 4.881], [0.603, 7.759, 3.741], [8.655, 8.655, 0.76], [5.761, 1.37, 0.126]], "O": [[8.105, 4.31, 7.437], [5.597, 0.765, 2.084], [5.47, 5.135, 7.974], [10.289, 3.916, 9.564], [3.337, 4.488, 9.509], [4.503, 8.958, 1.139], [5.974, 0.231, 6.978], [4.426, 6.955, 10.324], [0.592, 5.751, 3.298], [7.623, 8.601, 9.563], [5.527, 8.305, 8.256], [10.383, 1.31, 8.567], [1.668, 8.329, 10.645], [3.885, 9.192, 6.356], [3.442, 0.779, 8.337], [9.227, 4.102, 1.47], [6.342, 4.955, 1.52], [4.706, 9.859, 3.834], [4.132, 6.947, 5.145], [5.497, 10.314, 9.797], [6.713, 7.917, 1.06], [10.212, 7.932, 8.251], [3.958, 6.248, 2.437], [0.968, 9.653, 4.506], [4.704, 4.006, 3.484], [8.031, 3.049, 3.818], [5.511, 2.683, 9.186], [0.149, 3.77, 6.979], [10.222, 8.547, 2.117], [8.301, 6.146, 2.881], [9.92, 10.142, 0.211], [2.041, 5.667, 0.817], [3.297, 3.054, 6.923], [1.373, 0.28, 2.266], [7.67, 9.919, 2.143], [9.22, 6.766, 0.243], [6.44, 5.356, 4.857], [7.543, 5.17, 9.891], [8.123, 2.525, 9.233], [6.115, 7.681, 3.533], [9.626, 1.288, 2.485], [2.092, 8.218, 2.389], [2.466, 4.406, 4.924], [8.426, 2.129, 6.437], [1.401, 1.382, 5.786], [2.933, 2.118, 2.957], [9.41, 0.238, 5.023], [1.67, 0.367, 10.542], [1.856, 2.64, 9.146], [8.456, 9.909, 7.218], [1.252, 7.477, 5.79], [5.904, 2.922, 5.68], [3.082, 5.753, 7.143], [8.051, 6.937, 7.09], [2.992, 7.773, 8.335], [1.326, 9.717, 8.02], [8.941, 5.13, 5.167], [7.565, 1.844, 1.005], [6.749, 8.568, 5.776], [3.88, 1.992, 0.324], [0.388, 3.047, 4.128], [9.498, 7.982, 4.763], [6.897, 0.696, 4.339], [1.277, 3.118, 1.042], [1.044, 6.004, 9.108]], "Ti": [[7.824, 0.483, 5.936], [2.367, 1.653, 1.282], [7.854, 1.125, 2.709], [1.236, 7.908, 8.945], [2.885, 7.467, 6.442], [4.038, 5.98, 8.72], [0.819, 9.584, 1.134], [5.1, 8.533, 4.995], [7.534, 3.709, 5.452], [1.513, 0.697, 8.781], [6.9, 3.966, 8.772], [3.045, 7.22, 1.176], [5.602, 5.533, 2.997], [8.123, 5.502, 1.125], [4.708, 10.105, 7.837], [7.384, 8.472, 7.714], [5.815, 9.31, 2.359], [1.421, 4.433, 10.055], [1.473, 3.204, 5.877], [5.666, 8.401, 10.252], [9.5, 2.772, 7.902], [3.636, 2.717, 8.637]], "Y": [[9.416, 5.927, 8.686], [4.471, 4.671, 5.809], [4.847, 1.633, 4.008], [2.456, 4.425, 2.779], [10.459, 9.301, 6.398], [9.652, 2.115, 0.257]]}}, "run_times": ["melt and quench on the learned potential PET-MAD-S 1.6 (with VASP's single points, to correct its pressure), 6 runs (97 to 102 atoms): 5,842 to 8,976 s each on 4 vCPUs (AMD EPYC).", "r²SCAN+rVV10 relaxation in VASP, 6 runs (97 to 102 atoms): 380 to 4,246 s each on 16 vCPUs (AMD EPYC).", "r²SCAN response to a field in VASP, 4 runs (97 to 102 atoms): 940 to 2,120 s each on 16 vCPUs (AMD EPYC, Intel Xeon).", "r²SCAN+rVV10 force constants in VASP, 4 runs (97 to 102 atoms): 655 to 910 s each on 16 vCPUs (AMD EPYC, Intel Xeon).", "r²SCAN+rVV10 elastic constants in VASP, 6 runs (97 to 102 atoms): 906 to 2,008 s each on 16 vCPUs (AMD EPYC, Intel Xeon).", "HSE06 levels in VASP, 4 runs (97 to 102 atoms): 213 to 543 s each on 16 vCPUs (AMD EPYC, Intel Xeon).", "r²SCAN optical spectrum in VASP, 4 runs (97 to 102 atoms): 655 to 1,086 s each on 16 vCPUs (AMD EPYC)."]}